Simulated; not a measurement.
{"formula": "ZnPt3O6", "space_group": "Cmmm", "property": "dielectric response", "method": {"name": "r²SCAN perturbation theory, at 0 K", "program": "dft", "known_error": "In our tests against measurements, in r²SCAN, electronic permittivities over 5, in transition metals' compounds, were typically 16% too high (12 crystals), and static ones under 20 in those compounds were 13% off (10, mostly measured at room temperature)."}, "notes": ["In our tests on crystals that have gaps under 1.5 eV and no Pb or Bi, the electronic permittivity was up to 40% off.", "The indices and the reflectance, at normal incidence, hold well below the gap and above the vibrations, and the polarisability is by Clausius and Mossotti's relation. A single permittivity is a mean over directions, and the single index and the reflectance follow from the mean electronic permittivity. The principal indices are listed lowest first, and the birefringence is their spread.", "Tensors have x along a and y in the plane of a and b, and a Born tensor is that of the atom at its site's listed position, with a row for each direction of the field. An element's sites are numbered in the structure's order.", "The listed frequencies are harmonic, at Γ and transverse, with each degenerate set given once. Stability away from Γ wasn't calculated.", "The values leave out spin–orbit coupling.", "The remaining notes are on the crystal's structure and ground state.", "The gap of an oxide of Zn, Cd, In or tetravalent Sn in r²SCAN is often half the real one."], "values": {"static_permittivity": 15.6, "electronic_permittivity": 10.9, "ionic_permittivity": 4.72, "refractive_index": 3.3, "principal_refractive_indices": [3.047, 3.049, 3.761], "birefringence": 0.714, "reflectance_below_the_gap": 0.286, "electronic_polarisability_Å3_per_formula_unit": 20.5, "static_permittivity_tensor": [[13.4, 0, 0], [0, 13.9, 0], [0, 0, 19.6]], "electronic_permittivity_tensor": [[9.29, 0, 0], [0, 9.29, 0], [0, 0, 14.1]], "born_charges_e": [{"site": "Zn", "mean": 2.51, "tensor": [[2.05, 0, 0], [0, 3.3, 0], [0, 0, 2.18]]}, {"site": "Pt1", "mean": 0.38, "tensor": [[1.65, 0, 0], [0, 0.77, 0], [0, 0, -1.28]]}, {"site": "Pt2", "mean": 2.91, "tensor": [[2.14, 1.42, 0], [0.92, 1.4, 0], [0, 0, 5.18]]}, {"site": "O1", "mean": -1.63, "tensor": [[-2.78, 0, 0], [0, -1.33, 0], [0, 0, -0.79]]}, {"site": "O2", "mean": -1.36, "tensor": [[-0.6, 0.45, 0], [0.46, -1.05, 0], [0, 0, -2.42]]}], "infrared_active_frequencies_cm-1": [100, 120, 123, 148, 163, 208, 210, 241, 386, 429, 524, 534, 617, 639, 711, 736], "permittivity_that_each_adds": [0.87, 0.9, 1.08, 0.2, 0.01, 0.17, 0.01, 0.04, 0.14, 0.03, 0.08, 0.11, 0.37, 0.59, 0.09, 0.02], "other_optical_frequencies_cm-1": [132, 280, 307, 369, 486, 548, 562, 623, 629, 712, 741], "highest_polar_longitudinal_frequency_cm-1": 740}, "structure": {"cell": {"a": 7.112, "b": 9.937, "c": 3.174}, "sites": [["Zn", "2a", 0, 0, 0], ["Pt", "2b", 0.5, 0, 0], ["Pt", "4f", 0.25, 0.25, 0.5], ["O", "4j", 0, 0.1492, 0.5], ["O", "8p", 0.2109, 0.3722, 0]], "relaxed_in": "r²SCAN", "starting_structure": "a calculated one from the Materials Project"}, "ground_state": {"method": "r²SCAN", "program": "dft", "energy_above_hull_meV_per_atom": 0, "magnetic_order": "none"}, "notes_on_the_results": {"notes": ["Of the 4.72 that the ions add to the mean permittivity, 1.08 comes from the vibration at 123 cm⁻¹ (kinetic energy 49% Zn and 48% Pt), 0.90 from that at 120 cm⁻¹ (79% Zn and 20% Pt) and 0.87 from that at 100 cm⁻¹ (85% Zn and 14% Pt). The polar vibrations' mean frequency, weighted by what each adds and taken over inverse squares, is 140 cm⁻¹.", "The lowest optical vibration's kinetic energy is 85% Zn and 14% Pt, and the highest one's 100% O.", "The structure's symmetry forbids piezoelectricity."]}, "run_times": {"this_property": ["r²SCAN DFPT Γ-point phonons, permittivity and Born charges with their ground state (10 atoms, 336 k-points, 1,344-point k-mesh for the field's response in a reduced basis): 8.1 min on 16 vCPUs (AMD EPYC)."]}}